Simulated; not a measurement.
{"film": "amorphous In–Ga–Zn oxide (In:Ga:Zn = 1:1:2)", "defect": "an oxygen vacancy", "method": "Plane-wave PAW DFT in VASP 6.6.1, with the potentials In_d, Ga_d_GW, Zn, O and H, at 450 eV, in a periodic amorphous cell of about 72 metal atoms, made self-consistent at the one k-point (¼, ¼, ¼). Each run begins with a rough one in PBEsol, which in a charged cell gives a BRMIX warning, as it starts from neutral atoms. Every run is a single point at a structure that r²SCAN relaxed in our DFT code, in a cell that a learned potential had quenched. A defect's structure is a minimum from a search about one site. It needn't be the lowest there, nor its charge the stable one. The cell has one defect for about 100 O, and a uniform background cancels any charge. Its O are matched to the perfect film's by the least movement, which also names any vacant site, and a distance from the defect is from the nearest of that site and its H. The O K edge is the absorption of X-rays by one O's 1s electron, in the dipole approximation, as the mean of three polarisations. The cell is made self-consistent, without spin, with a whole 1s electron or half of one taken from that O and from the cell, in the meta-GGA r²SCAN or LAK. With that density held, the empty levels are found at four special k-points. A line's energy is its level, plus the cost in total energy of the whole hole in the same functional, plus one constant for each method, which puts crystalline ZnO's highest peak at 537.6 eV, the median of seven published spectra, which span 1.1 eV. Lines are Gaussians, 1 eV wide at half height, and there are no vibrations or excitations of a second electron. Everything is for 528 to 548 eV. The edge is where the cross-section first reaches 0.25 Mb, the mean energy is weighted by it, and a peak is a maximum that stands out by 3% of the highest. An initial-state shift is the depth of r²SCAN's 1s level with no hole, less the mean in the perfect cell. For that, the levels of the half of the atoms that lie furthest from the defect are aligned with the perfect cell's. The O is the hydroxyl's, or at a vacancy the one within 4 Å whose level the vacancy changes most, up or down. It's compared with the O at the same site of the perfect film. A film's spectrum would be the mean over all its O. The initial-state shifts aren't corrected for the charged defect's periodic images or background. In, Ga and Zn count as bonded to O within 2.65, 2.35 and 2.5 Å, and to H within 2.45, 2.2 and 2.25, and H to O within 1.3.", "film's_making": "The film is modelled by 8 cubic, periodic and stoichiometric cells of 162 atoms, with no surface and no hydrogen of their own. A learned potential cooled each from a melt, at 30 K/ps from 1,900 to 700 K, at no pressure. Most compositions were cooled more slowly, but those like this one then tend to crystallise. r²SCAN relaxed the cells to zero pressure, though a cube keeps a shear stress of about 1 GPa, and aged them: it put a vacancy (neutral, and +2) or a proton at each O, or a hydride beside each metal atom, relaxed, undid that and relaxed again, and kept any form that was over 0.04 eV lower with no O–O or metal–metal bond. A wider search can still find lower ones. A sputtered or ALD film isn't made so, and its structure may differ.", "known_errors": "At three sites in r²SCAN with a whole hole, a 3×3×3 mesh in place of the four k-points changed the cross-section by 1% on average, and moved the edge and peaks by at most 0.1 eV, though a faint peak can come or go. No larger cell was tried, and no second code has repeated a spectrum.", "lab_check": "Six measured peaks of crystalline β-Ga₂O₃, In₂O₃ and Mg(OH)₂ were compared with our nearest ones. On the scale that we had fixed beforehand, from the highest peaks of ZnO and MgO, r²SCAN's with a whole hole were 1.0 eV off on average, or 30% of the peaks' spacing, which misses our bar of 15%. That matched different peaks of MgO, so after seeing the spectra we set the scale here on ZnO alone. On it the miss is 0.5 eV (15%) with a whole hole in either functional, which is no fresh test. Half a hole does as well on the oxides, but gives no separate first peak in the hydroxide. The heights weren't checked, and we found no measured spectrum of a film like these or of a defect.", "series": "O K edges: oxygen vacancies in amorphous In–Ga–Zn oxide (In:Ga:Zn = 1:1:2)", "cell": {"name": "cell 6, site 116", "atoms_with_no_defect": "In18 Ga18 Zn36 O90", "side_Å": 12.8, "film's_density_g/cm³": 5.67}, "charge": "+2", "metals_about_the_vacant_site_in_the_perfect_film": "InZn3", "atoms_within_4_Å_of_the_defect_or_described_below,_by_their_numbers_in_this_cell,_xyz_in_Å": "the vacant site: 0.00 0.00 0.00; In 6: -1.36 -1.58 -0.38; O 118: -1.82 0.36 -1.20; Zn 65: 0.81 1.77 -1.27; O 154: 0.37 -2.30 0.75; O 82: -0.15 2.46 0.42; Zn 62: -1.11 1.40 1.79; O 115: 2.44 0.12 1.25; Zn 38: 2.13 -1.63 0.66; O 86: -0.09 0.22 2.83; O 153: -0.36 -2.22 -2.09; O 127: 0.65 0.63 -2.99; Ga 24: 1.72 0.71 2.85; Zn 67: -2.98 1.69 -0.33; O 142: -3.00 -1.51 0.97; In 15: -1.41 1.11 -3.18; Zn 47: 0.90 -1.20 -3.35; O 91: -2.99 1.49 1.60; O 135: 2.75 2.14 -1.29; Zn 55: 3.65 1.06 0.13; O 133: -0.43 2.99 -2.31", "O": "atom 154", "is": "the most changed O within 4 Å", "neighbours_(and_how_many_O_each_metal_has)": "Zn at 1.88 Å (3 O), In at 2.12 Å (5 O), In at 2.19 Å (5 O)", "from_the_defect_Å": 2.44, "in_the_perfect_film": "Zn at 1.83 Å (4 O), Zn at 1.90 Å (4 O), In at 2.04 Å (5 O)", "moved_from_there_Å": 1.16, "initial-state_shift_in_r²SCAN_eV": -0.04, "of_which_the_change_from_the_perfect_film_eV": 0.6, "absorption_in_the_perfect_film": {"cross-section_in_Mb_at_every_0.5_eV_from_528_eV": {"r²SCAN, whole hole": "0.00 0.00 0.00 0.00 0.00 0.02 0.06 0.12 0.23 0.43 0.63 0.75 0.79 0.78 0.87 1.08 1.19 1.07 0.91 0.83 0.72 0.56 0.46 0.43 0.41 0.36 0.34 0.37 0.40 0.39 0.36 0.35 0.34 0.31 0.27 0.25 0.26 0.29 0.30 0.33 0.34", "r²SCAN, half a hole": "0.00 0.00 0.00 0.01 0.02 0.05 0.09 0.16 0.27 0.38 0.48 0.58 0.66 0.73 0.85 1.02 1.19 1.26 1.28 1.24 1.00 0.76 0.68 0.63 0.54 0.48 0.49 0.51 0.50 0.46 0.43 0.44 0.40 0.34 0.29 0.29 0.31 0.32 0.34 0.35 0.35", "LAK, whole hole": "0.00 0.00 0.00 0.00 0.01 0.03 0.07 0.15 0.30 0.50 0.65 0.77 0.79 0.77 0.85 1.03 1.13 1.03 0.89 0.79 0.68 0.54 0.45 0.41 0.39 0.36 0.34 0.37 0.38 0.37 0.35 0.34 0.32 0.29 0.26 0.25 0.26 0.29 0.30 0.32 0.33"}, "peaks_in_eV_(and_Mb)": {"r²SCAN, whole hole": "536.0 (1.19), 542.1 (0.40)", "r²SCAN, half a hole": "537.1 (1.29)", "LAK, whole hole": "536.0 (1.13), 541.9 (0.38)"}, "edge_eV": {"r²SCAN, whole hole": 532.06, "r²SCAN, half a hole": 531.91, "LAK, whole hole": 531.88}, "mean_energy_eV": {"r²SCAN, whole hole": 538.25, "r²SCAN, half a hole": 538.55, "LAK, whole hole": 538.16}}, "absorption_with_the_defect": {"cross-section_in_Mb_at_every_0.5_eV_from_528_eV": {"r²SCAN, whole hole": "0.00 0.00 0.00 0.00 0.01 0.06 0.24 0.68 1.03 0.98 0.80 0.68 0.65 0.59 0.53 0.53 0.59 0.64 0.59 0.47 0.39 0.42 0.54 0.62 0.66 0.65 0.60 0.52 0.45 0.39 0.37 0.37 0.38 0.37 0.36 0.37 0.38 0.37 0.35 0.32 0.33", "r²SCAN, half a hole": "0.00 0.00 0.00 0.01 0.03 0.10 0.29 0.64 0.95 1.08 1.01 0.87 0.80 0.69 0.59 0.65 0.77 0.81 0.68 0.50 0.45 0.54 0.63 0.70 0.79 0.81 0.75 0.63 0.53 0.48 0.45 0.46 0.45 0.43 0.43 0.44 0.43 0.39 0.36 0.36 0.38", "LAK, whole hole": "0.00 0.00 0.00 0.00 0.02 0.09 0.33 0.81 1.04 0.88 0.71 0.66 0.65 0.59 0.52 0.53 0.59 0.62 0.53 0.42 0.37 0.43 0.56 0.61 0.62 0.62 0.57 0.50 0.44 0.39 0.37 0.37 0.37 0.36 0.37 0.37 0.37 0.36 0.33 0.30 0.31"}, "peaks_in_eV_(and_Mb)": {"r²SCAN, whole hole": "532.1 (1.05), 536.5 (0.64), 540.2 (0.66)", "r²SCAN, half a hole": "532.5 (1.08), 536.3 (0.81), 540.4 (0.82)", "LAK, whole hole": "531.9 (1.04), 536.4 (0.62), 540.2 (0.62)"}, "edge_eV": {"r²SCAN, whole hole": 531.01, "r²SCAN, half a hole": 530.92, "LAK, whole hole": 530.88}, "mean_energy_eV": {"r²SCAN, whole hole": 538.23, "r²SCAN, half a hole": 538.28, "LAK, whole hole": 538.14}}, "change_from_the_perfect_film_eV": {"edge": {"r²SCAN, whole hole": -1.04, "r²SCAN, half a hole": -0.99, "LAK, whole hole": -1.0}, "mean energy": {"r²SCAN, whole hole": -0.02, "r²SCAN, half a hole": -0.26, "LAK, whole hole": -0.02}}, "run_times": ["r²SCAN ground state, with core levels and field gradients, in VASP, 2 runs (161 to 162 atoms): 515 to 575 s each on 16 vCPUs (AMD EPYC, Intel Xeon).", "r²SCAN single point with a core hole, and its absorption at that density, in VASP, 2 runs (161 to 162 atoms): 2,239 to 2,344 s each on 16 vCPUs (AMD EPYC, Intel Xeon).", "r²SCAN single point with half a core hole, and its absorption at that density, in VASP, 2 runs (161 to 162 atoms): 1,966 to 2,094 s each on 16 vCPUs (Intel Xeon).", "LAK single point with a core hole, and its absorption at that density, in VASP, 2 runs (161 to 162 atoms): 2,227 to 2,542 s each on 16 vCPUs (AMD EPYC).", "LAK ground state, with core levels and field gradients, in VASP, 2 runs (161 to 162 atoms): 690 to 933 s each on 16 vCPUs (AMD EPYC, Intel Xeon)."]}